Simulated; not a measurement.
{"formula": "CaAsSe3", "space_group": "P1", "property": "spin–orbit splittings at the band edges", "method": {"name": "r²SCAN with spin–orbit coupling", "program": "dft", "known_error": "In our tests on 11 semiconductors with no atom heavier than tellurium, r²SCAN's split-off energies were typically 5% under the measured ones (in Carrier and Wei, arXiv:cond-mat/0403409), while its gaps are usually too narrow, and its spin splittings have had only one test against measurement (Sakano et al., arXiv:1205.3005)."}, "notes": ["The bands, and so the gap, were made self-consistent with spin–orbit coupling, with no atom moved.", "Coordinates of k are in the reciprocal axes of the conventional cell.", "The remaining notes are on the crystal's structure and ground state.", "The gap in r²SCAN+rVV10 is typically 20 to 30% too narrow, by our tests."], "structure": {"cell": {"a": 5.851, "b": 5.846, "c": 8.294, "alpha": 104.53, "beta": 100.52, "gamma": 99.74}, "sites": [["Ca", "1a", 0, 0, 0], ["Ca", "1a", 0.492, 0.8802, 0.5291], ["As", "1a", 0.4152, 0.4312, 0.9728], ["As", "1a", 0.9693, 0.3947, 0.5522], ["Se", "1a", 0.0335, 0.0254, 0.6094], ["Se", "1a", 0.1648, 0.419, 0.3241], ["Se", "1a", 0.2906, 0.6885, 0.7977], ["Se", "1a", 0.4475, 0.0943, 0.2579], ["Se", "1a", 0.6892, 0.764, 0.1943], ["Se", "1a", 0.7126, 0.2936, 0.8449]], "relaxed_in": "r²SCAN+rVV10", "starting_structure": "a calculated one from the Open Quantum Materials Database"}, "values": {"r²SCAN_gap_without_the_coupling_eV": 1.28, "r²SCAN_gap_with_the_coupling_eV": 1.23, "valence_top_at": "near k = (−0.41, 0.14, 0.46)", "conduction_bottom_at": "near k = (0.02, 0.49, −0.47)", "valence_spin_splitting_meV": 58, "conduction_spin_splitting_meV": 4, "conduction_spin_splitting_coefficient_α_eV_Å": 0.16}, "ground_state": {"method": "r²SCAN+rVV10", "program": "dft", "energy_above_hull_meV_per_atom": 107, "magnetic_order": "none"}, "notes_on_the_results": {"notes": ["Without the coupling, neither edge is a threefold level that lies clear of the other bands, so no split-off energy is given.", "Spins at the valence edge: the band's two branches lie 58 meV apart. The edge lies 0.197 Å⁻¹ from the zone-boundary point k = (0.5, 0, −0.5), where time reversal makes them meet, and 49 meV higher than the band there. The mean of the two branches is higher at the edge too, and without the coupling the edge already lies 0.19 Å⁻¹ from that point. So it has been moved by something besides the splitting, and no linear coefficient describes it. Close to that point the band's branches part by 2αk, with α of 0.33 eV Å roughly along [3 −2 0], 0.28 roughly along [3 3 2], and next to nothing at right angles to both, which doesn't count as the edge's.", "Spins at the conduction edge: the band's two branches lie 4.3 meV apart. The edge lies 0.032 Å⁻¹ from the zone-boundary point k = (0, 0.5, −0.5), where time reversal makes them meet, and under 1 meV lower than the band there. Near that point they part by 2αk, with a linear coefficient α of 0.16 eV Å roughly along [0 2 −1], 0.06 roughly along [3 −1 −1], and next to nothing at right angles to both. The edge's offset is partly in a direction with less splitting, and parts the levels only as 0.014 Å⁻¹ would at the largest α. The spins mix Rashba's pattern with Dresselhaus's. Their component along any one axis makes up at most 88% of their squared length, with each direction of k weighted by its splitting squared. Rashba's pattern makes up 21% of the spins' squared length, with the same weights.", "The remaining notes are on the crystal's structure and ground state.", "Another structure of this formula, one built by analogy with a form of CaPSe₃, in space group P2_1/c, lies 37 meV per atom below the crystal."]}, "run_times": {"this_property": ["r²SCAN single point (10 atoms, 45 k-points): 17 s on 4 vCPUs (AMD EPYC).", "r²SCAN single point (10 atoms, 160 k-points): 15 s on 16 vCPUs (AMD EPYC).", "r²SCAN single point with band energies, 2 runs (10 atoms, 45 k-points): 13 s (bands at 61 k-points) and 22 s (bands at 181 k-points) on 16 vCPUs (AMD EPYC).", "r²SCAN single point with band energies, 2 runs (10 atoms, 45 k-points): 19 s (bands at 15 k-points) and 27 s (bands at 30 k-points) on 4 vCPUs (AMD EPYC).", "r²SCAN+SOC single point with band energies (10 atoms, 45 k-points, with a search for the band edges over many further k-points): 92 s on 16 vCPUs (AMD EPYC).", "Together these used 42 vCPU-minutes."]}}